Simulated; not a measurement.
{"formula": "Bi", "space_group": "R-3m", "property": "sound speeds, the Debye temperature, and rough estimates of the thermal conductivity", "method": {"name": "Christoffel's equation for sound, starting from the crystal as relaxed in LDA", "program": "dft", "run_in": "LDA", "by_quantity": ["Debye temperature, longitudinal speed of sound, transverse speed of sound: LDA, from the elastic constants"], "in_general": "The elastic constants, from strained cells in the ground state's own method, give the speeds and the Debye temperature. Cahill's model gives the conductivity of a glass, and Slack's formula a rough one for the crystal, with no scattering calculated and the anharmonicity guessed from Poisson's ratio. In our test on 51 measured crystals, with r²SCAN's elastic constants, Slack's was typically off by a factor of 2.6, either way. The ground state's own program gives the stresses. Our own scripts fit the elastic constants to them, and apply the published formulas."}, "values": {"longitudinal_sound_speed_of_a_polycrystal_in_km/s": 2.6, "shear_sound_speed_of_a_polycrystal_in_km/s": 1.38, "Debye_mean_of_the_sound_speeds_in_km/s": 1.49, "highest_sound_speed_in_any_direction_in_km/s": 3.05, "lowest_sound_speed_in_any_direction_in_km/s": 1.06, "acoustic_impedance_of_a_polycrystal_in_MRayl": 26.9, "Debye_temperature_from_the_elastic_constants_in_K": 138, "least_lattice_thermal_conductivity_at_300_K_by_Cahill's_model_in_W/(m_K)": 0.28, "lattice_thermal_conductivity_at_300_K_by_Slack's_formula_in_W/(m_K)": null}, "structure": {"cell": {"a": 4.493, "c": 11.491}, "sites": [["Bi", "6c", 0, 0, 0.2374]], "relaxed_in": "LDA", "starting_structure": "a measured one from the Crystallography Open Database"}, "notes_on_the_results": {"notes": ["Sound, from the elastic constants by the DFT code's LDA: in a polycrystal 2.60 km/s lengthwise and 1.38 in shear, from a bulk modulus of 43.5 GPa, a shear modulus of 19.8 GPa and a density of 10.36 g/cm³. Its acoustic impedance is 26.9 MRayl.", "The three waves' speeds in km/s are 2.92, 1.89 and 1.06 along a; 2.19, 1.33 and 1.33 along c. Over all directions they range from 1.06 to 3.05.", "Debye temperature: 138 K, from a mean speed of 1.49 km/s, which is over the single crystal's directions and weights the slowest waves most.", "Cahill's model gives 0.28 W/(m K) at 300 K for the conductivity that its lattice would have as a glass, which is roughly the least that it could have.", "In LDA it is a metal, whose electrons carry and scatter heat, so Slack's estimate is left out."]}, "run_times": {"this_calculation": ["LDA relaxation in a fixed cell for the elastic constants, 4 runs (2 atoms, 18×18×18 k-mesh): from 20 s (5 steps) to 39 s (6 steps) on 16 vCPUs, summing to 2.0 min."]}}